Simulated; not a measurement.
{"property": "formation energy and charge levels of a defect in a 2D semiconductor or insulator", "host": "monolayer HfSe₂ (1T)", "formula": "HfSe2", "defect": "an adatom of Bi", "symbol": "Bi_ad", "series": ["Adatoms on monolayer HfSe₂, with what is put in changing", "Monolayers with Bi as an adatom, with the host changing"], "method": "Plane-wave PAW DFT in our DFT code, on a free-standing monolayer that repeats only in its plane, with no symmetry and no vibrations. r²SCAN+rVV10 made 115 rough relaxations in a cell of 36 sites at one k-point, from different sites, remade bonds, random moves and net spins, and from the lowest neutral shapes among 120 relaxations in the learned potential PET-MAD and in another. r²SCAN+rVV10 relaxed the lowest few at each charge in the main cell of 108 sites at Γ, and HSE06, which has no dispersion here, relaxed the lowest few of those, and each charge's shape at the next. r²SCAN+rVV10 also tried HSE06's lowest. rev-vdW-DF2 relaxed only r²SCAN+rVV10's lowest, or failing that HSE06's. Each of these three functionals has its own lattice, which is held. Forces were brought under 0.025 eV/Å. The charges from −2 to +2 were tried. The screened hybrid is a single point on HSE06's structure. It is r²SCAN with a share of exact exchange that follows the sheet's calculated screening, from 8% at short range to 100% at long range. Spin–orbit coupling is only in the values that name it, which are single points with any moment along the normal. Each listed charge's lowest state in the main cell was tested by our DFT code's search for lower electronic states. A charged cell is corrected to a lone defect by our own form of the dielectric-slab correction (after Komsa and others, Phys. Rev. X 4, 031044), with r²SCAN+rVV10's static polarisabilities and the far atoms' potentials.", "lab_check_and_known_error": "This kind missed its lab check for levels, sites and ionisation energies, and passed it for the type of doping. The levels were measured by tunnelling in Mo and W dichalcogenides on substrates, while these sheets are free, and are themselves uncertain by 0.1 to 0.35 eV. With spin–orbit shifts added, HSE06's one-electron levels missed 21 measured depths by 0.30 eV on average (14% of the gap, against a mark of 10%), mostly by being shallower, and ordered 87% of clearly different pairs rightly. Its charge transition levels missed 12 by 0.29 eV (15%), the screened hybrid's by 0.27 (14%), and both ordered only 55% rightly. HSE06 had the measured type of doping in 24 of 26 cases, and the site, shape or spin in 10 of 14, some of them measured on thicker crystals, and two hosts' ionisation energies missed by 3% on average. Before doubtful measurements were set aside those were 25 of 29, 10 of 15 and, for three hosts, 6%. No formation energy was checked against a measurement. In r²SCAN+rVV10, and mostly in Mo and W dichalcogenides, a cell about twice as large moved formation energies and levels by 0.02 eV on average (under 1% of the mean energy or gap), though a shallow carrier's can move by 0.2. In that functional VASP repeated 49 formation energies to 0.02 eV on average (0.7% of their mean size), and 99 levels to under 0.01 eV (0.3% of the gap). In 59 cases from across this kind, a search with three times the starts found an HSE06 state that was over 0.1 eV lower (4% of a typical gap) at 10 of 195 charges, by up to 0.85 eV, though at none in a Mo or W dichalcogenide.", "definitions": "A defect counts as named while its guests stay near their sites and no other atom leaves its own by most of a bond. Other defects of the same atoms, such as swaps, weren't searched in full. Charge transition levels are thermodynamic, between the lowest shapes and spins found at each charge, and include the weakly screened energy of charging a sheet in vacuum. Of the band gaps, only the screened hybrid's and G₀W₀'s have that energy too, so a level just beyond another method's edge (a negative depth) can be inside a free sheet's gap. The screened hybrid's depths can be a few tenths of an eV too large, as its gap is mostly wider than G₀W₀'s and lacks spin–orbit coupling. A substrate or a dielectric would narrow the gap, and make donors and acceptors shallower. A carrier spreads over the cell if its mean weight on the outer half of the atoms is over 60% of that on all. A charge that is only such a carrier isn't counted, and a method that doesn't hold a charge has no value for its levels. A defect that is positive at mid-gap acts as a donor, and one that is negative as an acceptor, while a neutral one may still be a deep trap. There two charges are given where a level lies within 0.1 eV, and a neutral defect's spread carrier counts as given up. The screening length is 2π times the in-plane polarisability. One-electron levels are Kohn–Sham eigenvalues above that method's valence band, aligned by the far atoms with no charge correction. They're among the ten bands on either side of the last filled one, less those that spread over the cell. Without spin or spin–orbit coupling each holds two electrons. HSE06's solid reservoirs have r²SCAN+rVV10's cells, which are scaled to its own minimum unless they hold layers, chains or molecules. In a limit that is rich in one of the host's elements, the monolayer sets the other's, and no further compound is considered. A method in which the monolayer is unstable against its elements has no such limits. Heights count from the bent sheet, and nearest atoms are in Å from the defect's middle, with z along the normal. Moments are Hirshfeld's. A small v is a vacancy.", "notes": ["Bi_ad(+1) ended with other moments in r²SCAN+rVV10 with spin–orbit coupling than it started with.", "At the charge -2, r²SCAN+rVV10 didn't hold a further electron at the defect."], "host_values": {"lattice_constants_Å": {"HSE06": [3.771], "r²SCAN+rVV10": [3.755], "rev-vdW-DF2": [3.75]}, "bonds_in_HSE06_Å": {"Hf–Se": [2.68]}, "band_gap_eV": {"HSE06": 1.36, "screened hybrid": 2.06, "r²SCAN+rVV10": 0.95, "rev-vdW-DF2": 0.57, "r²SCAN+rVV10 with spin–orbit coupling": 0.78, "G₀W₀ from r²SCAN, on HSE06's structure": 2.03}, "valence_band_from_the_vacuum_eV": {"HSE06": -6.14, "screened hybrid": -6.49, "r²SCAN+rVV10": -5.9, "rev-vdW-DF2": -5.69, "r²SCAN+rVV10 with spin–orbit coupling": -5.71}, "static_screening_length_in_r²SCAN+rVV10_Å": 133.8, "formation_energy_eV_per_formula_unit": {"HSE06": -4.65, "r²SCAN+rVV10": -4.4, "rev-vdW-DF2": -3.82}}, "formation_energy_when_neutral_eV": {"from solid Bi (R-3m)": {"HSE06": 2.15, "r²SCAN+rVV10": 2.19, "rev-vdW-DF2": 1.98}}, "energy_released_as_the_free_neutral_atom_joins_the_sheet_eV": {"HSE06": 0.14, "r²SCAN+rVV10": 0.36, "rev-vdW-DF2": 0.8}, "charge_with_the_Fermi_level_at_mid_gap": {"HSE06": "+1", "screened hybrid": "+1", "r²SCAN+rVV10": "+1", "rev-vdW-DF2": "+1 or 0"}, "charges_stable_within_the_gap": {"HSE06": [2, 1, 0], "screened hybrid": [2, 1, 0, -1]}, "charge_transition_levels": [{"transition": "(+2/+1)", "from_the_vacuum_eV": {"HSE06": -5.9, "screened hybrid": -6.0, "r²SCAN+rVV10": -5.92, "rev-vdW-DF2": -5.74, "r²SCAN+rVV10 with spin–orbit coupling": -6.13}, "above_the_valence_band_eV": {"HSE06": 0.24, "screened hybrid": 0.5, "r²SCAN+rVV10": -0.02, "rev-vdW-DF2": -0.04, "r²SCAN+rVV10 with spin–orbit coupling": -0.42}, "below_the_conduction_band_eV": {"HSE06": 1.13, "screened hybrid": 1.56, "r²SCAN+rVV10": 0.98, "rev-vdW-DF2": 0.61, "r²SCAN+rVV10 with spin–orbit coupling": 1.2}}, {"transition": "(+1/0)", "from_the_vacuum_eV": {"HSE06": -5.17, "screened hybrid": -5.14, "r²SCAN+rVV10": -5.18, "rev-vdW-DF2": -5.51, "r²SCAN+rVV10 with spin–orbit coupling": -5.1}, "above_the_valence_band_eV": {"HSE06": 0.96, "screened hybrid": 1.36, "r²SCAN+rVV10": 0.71, "rev-vdW-DF2": 0.18, "r²SCAN+rVV10 with spin–orbit coupling": 0.62}, "below_the_conduction_band_eV": {"HSE06": 0.4, "screened hybrid": 0.7, "r²SCAN+rVV10": 0.24, "rev-vdW-DF2": 0.38, "r²SCAN+rVV10 with spin–orbit coupling": 0.16}}, {"transition": "(0/-1)", "caution": "Some of these results are doubtful; see the notes after them.", "from_the_vacuum_eV": {"HSE06": -4.67, "screened hybrid": -4.61, "r²SCAN+rVV10": -4.65, "rev-vdW-DF2": -4.92, "r²SCAN+rVV10 with spin–orbit coupling": -4.49}, "above_the_valence_band_eV": {"HSE06": 1.47, "screened hybrid": 1.89, "r²SCAN+rVV10": 1.25, "rev-vdW-DF2": 0.77, "r²SCAN+rVV10 with spin–orbit coupling": 1.23}, "below_the_conduction_band_eV": {"HSE06": -0.11, "screened hybrid": 0.17, "r²SCAN+rVV10": -0.29, "rev-vdW-DF2": -0.2, "r²SCAN+rVV10 with spin–orbit coupling": -0.44}, "notes_on_the_results": {"caution": ["The defect overlaps its images, so this value depends on the cell's size. In r²SCAN+rVV10 it moves by +0.14 eV from Γ to the zone's boundary. At the charge -1 the carrier is lower when spread over the cell in r²SCAN+rVV10, where a higher state that holds it is counted."]}}], "agreement_of_the_methods": "HSE06, r²SCAN+rVV10 and rev-vdW-DF2 agree on the sign of the formation energy from the elements, and span 0.21 eV, or 10% of the largest. HSE06, screened hybrid, r²SCAN+rVV10 and rev-vdW-DF2 agree on its charge at mid-gap, though a level lies close to there. From the vacuum, the 4 functionals' (+2/+1) levels span 0.26 eV, or 19% of HSE06's gap. From the vacuum, the 4 functionals' (+1/0) levels span 0.37 eV, or 27% of HSE06's gap. From the vacuum, the 4 functionals' (0/-1) levels span 0.31 eV, or 23% of HSE06's gap.", "states": [{"charge": 2, "method": "HSE06", "net_spin_μB": 1, "structure": "One Bi lies 1.89 Å beyond the sheet's outer plane of atoms, bridging two atoms, with 2 Se at 2.68 Å and 1 Hf at 3.71 Å.", "largest_moments_μB": ["Bi 0.79"], "Bader_charges_e": ["Bi +0.94"], "one_electron_levels_in_the_gap_eV": {"HSE06": ["1.21: down, empty, 42% on Bi, 30% on Se, 29% on Hf"], "r²SCAN+rVV10 with spin–orbit coupling": ["0.22: empty"]}, "charge_correction_eV": 2.08, "nearest_atoms": ["Bi 0.00 0.00 3.39", "Se -1.21 -1.47 1.50", "Se 0.67 1.78 1.50", "Se 2.57 -1.48 1.46", "Hf 0.76 -0.44 -0.22", "Se -3.07 1.77 1.51"], "next_states_found": [{"higher_by_eV": {"HSE06": 0.29}, "net_spin_μB": 1, "structure": "One Bi lies 1.47 Å beyond the sheet's outer plane of atoms, in line with a site of Hf along the normal, with 3 Se at 2.74 (×2) and 2.75 Å and 1 Hf at 3.06 Å."}]}, {"charge": 1, "method": "HSE06", "net_spin_μB": 2, "structure": "One Bi lies 2.60 Å beyond the sheet's outer plane of atoms, in line with a site of Se along the normal, with 1 Se at 2.67 Å.", "largest_moments_μB": ["Bi 1.82", "Se 0.05"], "Bader_charges_e": ["Bi +0.56"], "one_electron_levels_in_the_gap_eV": {"HSE06": [], "r²SCAN+rVV10 with spin–orbit coupling": ["0.73 (×2): empty"]}, "charge_correction_eV": 0.59, "nearest_atoms": ["Bi 0.00 0.00 4.10", "Se -0.01 0.01 1.43", "Se 1.86 -3.25 1.51", "Se 3.75 0.02 1.51", "Se -1.88 -3.25 1.51", "Se 1.88 3.26 1.51", "Se -3.77 0.01 1.51", "Se -1.89 3.26 1.51"], "next_states_found": [{"higher_by_eV": {"HSE06": 0.11}, "net_spin_μB": 0, "structure": "One Bi lies 1.75 Å beyond the sheet's outer plane of atoms, bridging two atoms, with 2 Se at 2.69 Å and 1 Hf at 3.10 Å. The sheet bends by 0.2 Å across the cell."}]}, {"charge": 0, "method": "HSE06", "net_spin_μB": 1, "structure": "One Bi lies 1.89 Å beyond the sheet's outer plane of atoms, with 1 Se at 2.65 Å and 1 Hf at 3.08 Å. The sheet bends by 0.2 Å across the cell.", "largest_moments_μB": ["Bi 0.82"], "Bader_charges_e": ["Bi +0.32"], "one_electron_levels_in_the_gap_eV": {"HSE06": ["0.26: up, filled, 37% on Bi, 33% on Se, 29% on Hf", "0.29: up, filled, 65% on Bi, 26% on Se, 9% on Hf", "0.42: down, filled, 34% on Bi, 34% on Hf, 32% on Se"], "r²SCAN+rVV10 with spin–orbit coupling": ["0.46: filled"]}, "nearest_atoms": ["Bi 0.00 0.00 3.64", "Se 1.63 -0.94 1.77", "Hf -0.55 0.32 0.62", "Se -2.66 -0.89 1.79", "Se -0.56 2.75 1.79"], "next_states_found": [{"higher_by_eV": {"HSE06": 0.06}, "net_spin_μB": 1, "structure": "One Bi lies 1.72 Å beyond the sheet's outer plane of atoms, in a hollow, with 2 Se at 2.79 and 2.81 Å and 1 Hf at 2.99 Å. The sheet bends by 0.2 Å across the cell."}, {"higher_by_eV": {"HSE06": 0.09}, "net_spin_μB": 3, "structure": "One Bi lies 3.37 Å beyond the sheet's outer plane of atoms, in line with a site of Hf along the normal, with 3 Se at 3.98, 4.00 and 4.06 Å and 1 Hf at 4.96 Å. No covalent bond's length joins the Bi to the sheet."}]}, {"charge": -1, "method": "HSE06", "net_spin_μB": 0, "structure": "One Bi lies 1.27 Å beyond the sheet's outer plane of atoms, in a hollow, with 2 Se at 2.75 Å and 3 Hf at 2.88 and 3.60 (×2) Å. The sheet bends by 0.4 Å across the cell.", "Bader_charges_e": ["Bi +0.11"], "one_electron_levels_in_the_gap_eV": {"HSE06": ["0.18: filled, 40% on Se, 35% on Hf, 25% on Bi", "0.40: filled, 37% on Se, 33% on Bi, 31% on Hf"], "r²SCAN+rVV10 with spin–orbit coupling": ["0.26 (×2): filled"]}, "charge_correction_eV": 0.38, "nearest_atoms": ["Bi 0.00 0.00 3.20", "Se 0.82 -2.34 2.02", "Se -1.62 1.89 2.02", "Hf -1.24 -0.72 0.71", "Se 2.81 1.62 1.99", "Hf 2.41 -0.71 0.62", "Hf 0.59 2.44 0.61", "Se -3.32 -1.91 1.92"], "next_states_found": [{"higher_by_eV": {"HSE06": 0.19}, "net_spin_μB": 2, "structure": "One Bi lies 2.07 Å beyond the sheet's outer plane of atoms, in line with a site of Hf along the normal, with 3 Se at 3.15 (×2) and 3.18 Å and 1 Hf at 3.22 Å. The sheet bends by 0.2 Å across the cell."}]}], "lowest_neutral_shapes_of_the_search": [{"method": "r²SCAN+rVV10, roughly, in the small cell", "above_the_lowest_eV": 0.0, "net_spin_μB": 3, "structure": "One Bi lies 3.05 Å beyond the sheet's outer plane of atoms, bridging two atoms, with 2 Se at 3.63 and 3.69 Å and 1 Hf at 4.66 Å. No covalent bond's length joins the Bi to the sheet."}, {"method": "r²SCAN+rVV10, roughly, in the small cell", "above_the_lowest_eV": 0.07, "net_spin_μB": 1, "structure": "One Bi lies 1.87 Å beyond the sheet's outer plane of atoms, with 1 Se at 2.65 Å and 1 Hf at 3.10 Å."}, {"method": "r²SCAN+rVV10, roughly, in the small cell", "above_the_lowest_eV": 0.14, "net_spin_μB": 1, "structure": "One Bi lies 1.72 Å beyond the sheet's outer plane of atoms, with 2 Se at 2.79 and 2.81 Å and 1 Hf at 3.01 Å."}, {"method": "r²SCAN+rVV10, roughly, in the small cell", "above_the_lowest_eV": 0.25, "net_spin_μB": 1, "structure": "One Bi lies 2.49 Å beyond the sheet's outer plane of atoms, leaning from its nearest atom, with 1 Se at 2.67 Å."}], "run_times": ["r²SCAN+rVV10 single point in our DFT code (36 atoms): 17 s on 4 vCPUs (AMD EPYC).", "r²SCAN+rVV10 rough relaxations of the search, up to eight in turn, in our DFT code, 23 runs (37 atoms): 111 to 15,811 s each on 4 vCPUs (AMD EPYC, Intel Xeon).", "relaxations with a learned potential, and not DFT (37 atoms): 13 s on one shared H100.", "relaxations with the learned potential PET-MAD, and not DFT (37 atoms): 52 s on 16 vCPUs (Intel Xeon).", "r²SCAN+rVV10 single point in our DFT code, 6 runs (108 to 109 atoms): 53 to 322 s each on 16 vCPUs (AMD EPYC, Intel Xeon).", "r²SCAN+rVV10 relaxation in our DFT code, 12 runs (109 atoms): 132 to 1,189 s each on 16 vCPUs (AMD EPYC, AMD EPYC 9755, Intel Xeon).", "HSE06 single point in our DFT code (108 atoms): 14 s on one H200.", "HSE06 relaxation in our DFT code, 7 runs (109 atoms): 502 to 830 s each on 16 vCPUs (AMD EPYC, AMD EPYC 9755, Intel Xeon, Intel Xeon 6975P-C).", "HSE06 relaxation in our DFT code, 8 runs (109 atoms): 22 to 37 s each on one H100.", "HSE06 search for a lower electronic state in our DFT code, 6 runs (109 atoms): 45 to 92 s each on one H100.", "r²SCAN+rVV10 search for a lower electronic state in our DFT code, 7 runs (109 atoms): 318 to 4,715 s each on 16 vCPUs (AMD EPYC, Intel Xeon).", "screened hybrid single point in our DFT code (108 atoms): 35 s on one H200.", "screened hybrid single point with a search for a lower electronic state in our DFT code, 4 runs (109 atoms): 71 to 147 s each on one H100.", "rev-vdW-DF2 single point in our DFT code (108 atoms): 38 s on 16 vCPUs (AMD EPYC).", "rev-vdW-DF2 relaxation with a search for a lower electronic state in our DFT code, 4 runs (109 atoms): 82 to 845 s each on 16 vCPUs (AMD EPYC, Intel Xeon).", "r²SCAN+rVV10 spin–orbit single point in our DFT code (108 atoms): 21 s on one H100.", "r²SCAN+rVV10 spin–orbit single point with a search for a lower electronic state in our DFT code, 4 runs (109 atoms): 30 to 204 s each on one H100."]}